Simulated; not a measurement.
{"formula": "Na3Ta2NbN6", "space_group": "C2/m", "property": "band gap", "method": {"name": "HSE06, without phonons or spin–orbit coupling, but for the values that name the coupling", "program": "dft", "known_error": "In our tests on 150 semiconductors to which it gave 1 to 4 eV, HSE06 missed the measured gap by 0.3 eV on average, and was up to about 1 eV too narrow in ionic ones."}, "notes": ["HSE06's band edges were sought on its k-mesh, at points where the ground state's bands lie at or near their edges, and where its own levels pointed to a narrower gap. So a place that symmetry doesn't fix is usually taken from those bands, and is only rough.", "The change that spin–orbit coupling makes to the gap is from HSE06 made self-consistent with it.", "In our tests on 16 gaps under 4 eV, HSE06 with the coupling was 0.2 eV narrower than measured on average, and it can be 1 eV narrower in an ionic crystal.", "Coordinates of k are in the reciprocal axes of the conventional cell."], "values": {"band_gap_eV": 2.11, "gap_type": "indirect", "valence_top_at": "Γ", "conduction_bottom_at": "zone-boundary point k = (0, 1, 0)", "least_direct_gap_eV": 2.43, "least_direct_gap_at": "near k = (0, 0.92, 0)", "band_gap_with_spin_orbit_eV": 2.05, "least_direct_gap_with_spin_orbit_eV": 2.43}, "structure": {"cell": {"a": 5.409, "b": 9.368, "c": 5.914, "beta": 107.75}, "sites": [["Na", "2a", 0, 0, 0], ["Na", "4g", 0, 0.3337, 0], ["Ta", "4h", 0, 0.1667, 0.5], ["Nb", "2d", 0, 0.5, 0.5], ["N", "4i", 0.2299, 0, 0.6932], ["N", "8j", 0.2317, 0.3328, 0.6932]], "relaxed_in": "r²SCAN", "starting_structure": "a calculated one from the Alexandria database"}, "ground_state": {"method": "r²SCAN", "program": "dft", "energy_above_hull_meV_per_atom": 5, "band_gap_eV": 1.5, "band_gap_with_spin_orbit_eV": 1.45, "magnetic_order": "none"}, "run_times": {"this_property": ["HSE06 single point with band energies, 2 runs (12 atoms): 10 s (3×3×3 k-mesh, bands at 2 k-points) and 34 s (5×5×5 k-mesh, bands at 7 k-points) on 16 vCPUs (Intel Xeon).", "HSE06+SOC single point with band energies (12 atoms, 3×3×3 k-mesh, bands at 2 k-points): 85 s on 16 vCPUs (Intel Xeon).", "Together these used 34 vCPU-minutes."]}}